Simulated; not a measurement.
{"formula": "SrCaGe", "space_group": "Pnma", "property": "elastic stiffness", "method": {"name": "r²SCAN, from the stresses under strains of about 1% with the atoms relaxed, at 0 K", "program": "dft", "known_error": "In our tests of r²SCAN on semiconductors and insulators without moments, the bulk modulus was typically 6% from the measured one (167 crystals), and the shear modulus 4%, mostly too high (57)."}, "notes": ["The constants are the independent ones, in Voigt's notation, with x along a and y in the plane of a and b.", "The first three moduli are a polycrystal's, as Hill's means of Reuss's and Voigt's bounds, and they give the sound speeds and the Debye temperature. The hydrostatic bulk modulus is a single crystal's, in the limit of zero pressure. The minimum conductivity is Cahill's estimate of what vibrations alone would carry in the same solid fully disordered, at high temperature, and isn't the crystal's.", "An elastically stable crystal can still have unstable vibrations."], "values": {"bulk_modulus_GPa": 36.1, "shear_modulus_GPa": 24.4, "young_modulus_GPa": 59.8, "poisson_ratio": 0.22, "elastically_stable": true, "elastic_constants_GPa": {"C11": 63.9, "C12": 17.5, "C13": 19.3, "C22": 70.3, "C23": 28.5, "C33": 61.1, "C44": 27.5, "C55": 22.5, "C66": 31.0}, "density_g_per_cm3": 3.63, "hydrostatic_bulk_modulus_GPa": 35.9, "bulk_modulus_bounds_GPa": [35.9, 36.2], "shear_modulus_bounds_GPa": [24.0, 24.9], "universal_anisotropy_index": 0.19, "bulk_over_shear_modulus": 1.48, "young_moduli_along_x_y_z_GPa": [56.5, 55.8, 47.0], "linear_compressibilities_along_x_y_z_per_TPa": [10.7, 7.77, 9.37], "longitudinal_sound_speed_km_per_s": 4.35, "transverse_sound_speed_km_per_s": 2.59, "mean_sound_speed_km_per_s": 2.87, "debye_temperature_K": 273, "minimum_lattice_thermal_conductivity_W_per_m_K": 0.54}, "structure": {"cell": {"a": 8.123, "b": 4.95, "c": 9.11}, "sites": [["Sr", "4c", 0.0216, 0.25, 0.1789], ["Ca", "4c", 0.1474, 0.25, 0.5748], ["Ge", "4c", 0.2681, 0.25, 0.8953]], "relaxed_in": "r²SCAN", "starting_structure": "a measured one from the Crystallography Open Database"}, "ground_state": {"method": "r²SCAN", "program": "dft", "energy_above_hull_meV_per_atom": 0, "magnetic_order": "none"}, "notes_on_the_results": {"notes": ["The remaining notes are on the crystal's structure and ground state.", "At its size, the gap in r²SCAN is typically 20 to 40% too narrow, by our tests, and can be under half the real one."]}, "run_times": {"this_property": ["r²SCAN relaxation in a fixed cell for the elastic constants, 4 runs (12 atoms, 144 k-points, 3 steps): 11 to 30 s each on 16 vCPUs, summing to 73 s.", "r²SCAN relaxation in a fixed cell for the elastic constants, 3 runs (12 atoms, 144 k-points): from 47 s (2 steps) to 58 s (3 steps) on 4 vCPUs (Intel Xeon), summing to 2.7 min.", "Together these used 30 vCPU-minutes."]}}